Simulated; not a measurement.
{"formula": "CrTaO4", "space_group": "P2/c", "property": "electric field gradients and quadrupole couplings", "method": {"name": "r²SCAN+U (U = 1 eV on Cr)", "program": "dft", "known_error": "In our tests on 74 crystals, none a known magnet or with a U, 83 quadrupole couplings lay typically 10% from the measured ones, but small ones can be far off, and in four salts with nearly degenerate d orbitals Fe's Mössbauer splittings were mostly 1.6 to 3 times too large."}, "notes": ["The gradients are for atoms at rest. Vzz is the tensor's principal value of largest size. A coupling is the size of eQVzz/h, for the isotope's tabulated quadrupole moment Q (Stone, IAEA, INDC(NDS)-0833, 2021). A site's number counts its element's sites in the structure's order.", "Spin–orbit coupling is left out, which can move the gradients at and beside Ta. In our tests it moved some heavy elements' by next to nothing, and Bi's in Bi₂Se₃ by over half.", "The gradients are those of the magnetic state, whose order, uneven filling of the orbitals or slight distortion can give a site a gradient or an asymmetry that the structure's symmetry forbids. Where it makes a site's atoms differ, the largest is given. An NQR line leaves out the hyperfine field of that order, which would split it.", "The remaining notes are on the crystal's structure and ground state.", "In our tests on oxides, the gap in r²SCAN with a U missed measured ones by 0.5 eV on average, and was about as often too wide as too narrow.", "r²SCAN+U can choose the wrong magnetic order, or give one to a crystal that really has none."], "caution": "Some of these results are doubtful; see the notes after them.", "values": {"sites": {"Cr": {"Vzz_1e21_V_per_m2": -0.31, "asymmetry": 0.26, "isotope": "53Cr", "quadrupole_coupling_size_MHz": 1.12, "highest_NQR_line_MHz": 0.566}, "Ta": {"Vzz_1e21_V_per_m2": 16.5, "asymmetry": 0.3, "isotope": "181Ta", "quadrupole_coupling_size_MHz": 1266, "highest_NQR_line_MHz": 269}, "O1": {"Vzz_1e21_V_per_m2": -4.32, "asymmetry": 0.2, "Vzz_axis": "at 86° to its shortest bond (to Ta)", "isotope": "17O", "quadrupole_coupling_size_MHz": 2.68, "highest_NQR_line_MHz": 0.797}, "O2": {"Vzz_1e21_V_per_m2": 4.45, "asymmetry": 0.9, "Vzz_axis": "towards a neighbouring Cr", "isotope": "17O", "quadrupole_coupling_size_MHz": 2.76, "highest_NQR_line_MHz": 0.74}}}, "structure": {"cell": {"a": 4.585, "b": 5.579, "c": 5.015, "beta": 90.54}, "sites": [["Cr", "2e", 0, 0.149, 0.25], ["Ta", "2f", 0.5, 0.6739, 0.25], ["O", "4g", 0.2292, 0.1139, 0.9174], ["O", "4g", 0.2733, 0.3856, 0.4204]], "relaxed_in": "r²SCAN+U (U = 1 eV on Cr)", "starting_structure": "a calculated one from the Alexandria database"}, "ground_state": {"method": "r²SCAN+U", "program": "dft", "energy_above_hull_meV_per_atom": 0, "magnetic_order": "antiferromagnetic"}, "notes_on_the_results": {"notes": ["By Löwdin's projections, O1's p orbital along the axis of Vzz holds 1.73 electrons, and the two across it 1.63 each on average; O2's p orbital along the axis of Vzz holds 1.61 electrons, and the two across it 1.70 each on average. These counts move charge from anions to cations, so they compare only between sites with like neighbours, and to about 0.03 electron. In our tests an imbalance of under 0.2 electron followed the gradient poorly.", "Where the asymmetry is near 1, Vzz's sign and axis say little."]}, "run_times": {"this_property": ["r²SCAN+U single point with electric field gradients (24 atoms, 150 k-points, spin-polarised): 24 s on 16 vCPUs (AMD EPYC).", "r²SCAN+U single point (24 atoms, 150 k-points, spin-polarised): 23 s on 16 vCPUs (AMD EPYC).", "Together these used 13 vCPU-minutes."]}}